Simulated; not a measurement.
{"step": "CH3C(N)NC* → CH3CN* + CN*", "face": "CoAl(110)", "about": "Part of a network of reactions for the thermal atomic layer deposition of CoAl on itself. The slab was cut from the crystal at rev-vdW-DF2's lattice (a = 2.839 Å), and is 6.2 Å thick, with its lowest 50% of atoms held and Al and Co outermost. It's the face that NiAl and RhAl have lowest in rev-vdW-DF2, and its surface energy is 5% above that of CoAl's own lowest, (210), at the middle of the film's range of chemical potentials. In rev-vdW-DF2's tests of this slab with Cl, CO and an adatom, a finer k-mesh than the energies' moved an energy of adsorption by up to 0.02 eV (0.8%), a wider cell (where the site was the same) by 0.006 eV (0.3%), and more held layers by 0.04 eV (1.9%), where the percentages are of those energies' mean size. The clean slab has no moment in rev-vdW-DF2, but r²SCAN+rVV10 has a magnetic state that is 41 meV an atom lower, which isn't used.", "method": "Plane-wave PAW DFT in our DFT code. rev-vdW-DF2 made the structures and vibrations, from starts that learned potentials proposed, and r²SCAN+rVV10, optB88-vdW and RPBE are single points on those structures. optB88-vdW is close kin to rev-vdW-DF2, so their agreement shows little, and RPBE has no dispersion, so it binds large fragments too weakly. A star marks what is adsorbed. Each fragment is alone in its cell on a clean face, where a film that grows is crowded and rough. Energies are electronic, with no zero-point energy unless they say so. The slab is Al32Co32, with its lowest 32 atoms held, in a cell of 0.91 nm² by 25 Å, with a dipole correction. Its k-mesh is 2×2 shifted for structures and 3×3 shifted for energies, which are extrapolated from a Gaussian smearing of 0.2 eV. Each energy had a search for lower electronic states. rev-vdW-DF2's also tested for a magnet, and the other methods have spin only where it found one. Wavenumbers are with the slab held still, so by the reduced mass the stretch of a bond to one of its atoms is too low, by up to about half where that atom is much the lighter. Reactants and products are each at their lowest found, and apart, from runs that aren't among those timed here. Atoms count as bonded within 1.22 times the sum of their covalent radii plus 0.1 Å, and hollows of different stacking aren't told apart.", "search": "The learned potential PET-MAD began 18 scans and 40 guesses with the bonds half made, and refined the lowest, which it also tried at 24 other places. Another learned potential climbed from 32 copies of the lowest tops. DFT tried 2 of the lowest paths, and a lower one may exist. Moves between sites and conformers are taken to be faster than the step. One calculator jumped between all these structures, which is the likely cause of any warning on its trajectory's energy.", "known_errors": ["Against 15 barriers of small molecules on Ru, Rh, Ir and NiAl, derived from measurements (three are those of functionals that match molecular beams, one of them RPBE), the mean absolute error was 0.41 eV (46% of the mean size) in rev-vdW-DF2, 0.50 (55%) in r²SCAN+rVV10, 0.35 (39%) in optB88-vdW and 0.16 (18%) in RPBE. On average rev-vdW-DF2 put the 7 from the gas 0.56 eV (77%) too low, the 5 splittings on the surface 0.29 eV (31%) too low and the 3 recombinations 0.28 eV (22%) too high. In rev-vdW-DF2, 29 differences between them of over 0.2 eV (0.87 on average) were 58% off, and 86% had the right sign. So rev-vdW-DF2 missed our pass mark (0.2 eV and 25%, with differences under 50% off and 85% right in sign). RPBE met it. Trends between faces are barely tested. No measured case had a halogen, a precursor or a large ligand, or was on Mo or a silicide.", "A random 162 steps were searched again on PET-MAD alone, about three times as hard and from another seed. In rev-vdW-DF2 its top was over 0.1 eV lower (about 14% of a typical barrier) in 24, and that much higher in 11. Only 10 of the lower ones were converged saddles that lead to the products, and those were at most 0.5 eV lower.", "As a test of the program alone, VASP made r²SCAN+rVV10 single points on the same structures for 1099 steps of smaller fragments without spin. Its barriers differed from our DFT code's by a mean 0.004 eV (0.6% of their mean size), and by at most 0.03."], "outcome": "The top is a saddle that was converged on DFT's forces, with a negative curvature along its mode. DFT relaxations from its two sides gave the structures before and after it. Those could stop at 0.05 eV/Å, so either may be a shelf and no true minimum.", "top_above_the_reactants_eV": {"rev-vdW-DF2": 0.85, "r²SCAN+rVV10": 0.77, "optB88-vdW": 0.78, "RPBE": 1.03, "range": "0.26 eV, 30% of their mean size (0.08 eV without RPBE)"}, "reaction_energy_eV": {"rev-vdW-DF2": -0.36, "r²SCAN+rVV10": -0.66, "optB88-vdW": -0.38, "RPBE": -0.17, "range": "0.49 eV, 125% of their mean size (0.30 eV without RPBE)", "signs": "agree"}, "rates": {"about": "By transition-state theory, at kT/h over the highest in free energy of the top and the two sides, with no tunnelling, diffusion or count of equivalent paths. Where two fragments meet, a constant is per site, and is to be multiplied by both coverages. The adsorbate's atoms vibrate harmonically on a rigid slab, with imaginary modes and those under 50 cm⁻¹ raised to that, which understates the entropy of what is loosely bound.", "°C": [200, 300, 400], "forward": {"rev-vdW-DF2_zero_point_change_to_the_top_eV": -0.05, "rev-vdW-DF2_prefactor_over_the_top_at_300_°C_per_s": "3.7e+12", "log10_rate_constant_per_s": {"rev-vdW-DF2": [4.0, 5.6, 6.7], "r²SCAN+rVV10": [4.9, 6.3, 7.3], "optB88-vdW": [4.7, 6.2, 7.2], "RPBE": [2.1, 4.0, 5.3], "range": [2.8, 2.3, 2.0], "range_without_RPBE": [0.9, 0.7, 0.6]}}, "backward": {"rev-vdW-DF2_zero_point_change_to_the_top_eV": 0.01, "rev-vdW-DF2_prefactor_over_the_top_at_300_°C_per_s": "3.2e+12", "log10_rate_constant_per_s": {"rev-vdW-DF2": [-0.5, 1.8, 3.4], "r²SCAN+rVV10": [-2.8, -0.1, 1.8], "optB88-vdW": [0.0, 2.2, 3.7], "RPBE": [-0.4, 1.9, 3.4], "range": [2.8, 2.3, 1.9], "range_without_RPBE": [2.8, 2.3, 1.9]}}}, "in_rev-vdW-DF2": {"apart": {"CH3C(N)NC*": "C to 1 Al and 2 Co; N to 1 Al and 2 Co", "CH3CN*": "C to 1 Al and 2 Co; N to 1 Al and 2 Co", "CN*": "C to 1 Al and 2 Co; N to 1 Al and 1 Co"}, "along_the_path": {"before": {"eV_against_the_top_on_the_structures_mesh": -0.39, "parting_N2–C3_Å": 1.4, "bonded": "C to 2 Al and 1 Co; N to 1 Al and 2 Co"}, "top": {"eV_against_the_top_on_the_structures_mesh": 0.0, "parting_N2–C3_Å": 1.92, "bonded": "C to 2 Al and 1 Co; N to 1 Al; C to 1 Co; N to 1 Al and 2 Co"}, "after": {"eV_against_the_top_on_the_structures_mesh": -1.21, "parting_N2–C3_Å": 4.95, "bonded": "C to 1 Al and 2 Co (×2); N to 1 Al and 1 Co; N to 1 Al and 2 Co"}}, "at_the_top": {"bonds_to_the_slab_Å": {"C1–Co(s)": [1.78], "C1–Al(s)": [2.21, 2.55], "N2–Al(s)": [2.39], "C3–Co(s)": [1.98], "N8–Al(s)": [1.89], "N8–Co(s)": [1.94, 2.0]}, "own_bonds_Å": {"C1–N2": 1.22, "C3–C4": 1.49, "C4–H5": 1.1, "C4–H6": 1.1, "C4–H7": 1.1, "C3–N8": 1.3}, "bader_charge_e": -1.7, "bader_charges_e": {"C1": 0.28, "N2": -1.24, "C3": 0.54, "C4": 0.07, "H5": 0.03, "H6": 0.04, "H7": 0.04, "N8": -1.47}, "work_function_eV": {"clean": 5.0, "with_it": 4.67}, "d_band_centre_of_the_bonded_atoms_when_clean_eV": -0.72, "largest_move_of_a_slab_atom_Å": 0.25, "wavenumbers_cm-1": "364i 111 139 163 226 273 310 351 421 475 508 518 545 901 972 1030 1342 1398 1421 1434 1730 2940 3003 3052", "structure_Å": "C1 0.00 0.00 1.40; N2 -0.65 0.73 2.13; C3 -2.53 0.93 1.78; C4 -2.99 1.46 3.08; H5 -4.08 1.65 3.01; H6 -2.81 0.73 3.88; H7 -2.47 2.39 3.32; N8 -2.95 -0.10 1.08; Al(s) -0.31 1.62 -0.06; Al(s) -1.79 -0.98 -0.13; Co(s) 0.61 -0.75 -0.10; Co(s) -2.81 1.52 -0.09; Co(s) -4.38 -0.65 -0.10"}}, "doubts": ["Some of these results are doubtful; see the notes after them."], "notes_on_the_results": {"doubts": ["CH3C(N)NC* has a moment, but r²SCAN+rVV10 would make the whole slab a magnet. So that method ran without spin, and its energy includes rev-vdW-DF2's change with spin, of -0.01 eV.", "CH3C(N)NC* had the program's warning on its electronic state: unconfirmed state."]}, "run_times": ["a search for a fragment's poses with the learned potential PET-MAD (72 atoms): 397 s on 16 vCPUs (Intel Xeon).", "a search for a step's saddles with the learned potential PET-MAD (72 atoms): 349 s on 16 vCPUs (AMD EPYC).", "rev-vdW-DF2 search for a saddle and its ends in our DFT code, with the learned potential PET-MAD choosing the steps (72 atoms): 504 s on 16 vCPUs (AMD EPYC).", "rev-vdW-DF2 relaxation of a slab in our DFT code (64 atoms): 17 s on 16 vCPUs (AMD EPYC).", "rev-vdW-DF2 single point on a slab in our DFT code, with a search for lower electronic states, 3 runs (64 to 72 atoms): 11 to 1,470 s each on 16 vCPUs (AMD EPYC, Intel Xeon).", "r²SCAN+rVV10 single point on a slab in our DFT code, with a search for lower electronic states, 2 runs (64 to 72 atoms): 66 to 125 s each on 16 vCPUs (AMD EPYC, Intel Xeon).", "optB88-vdW single point on a slab in our DFT code, with a search for lower electronic states, 2 runs (64 to 72 atoms): 23 to 50 s each on 16 vCPUs (AMD EPYC).", "RPBE single point on a slab in our DFT code, with a search for lower electronic states, 2 runs (64 to 72 atoms): 18 to 23 s each on 16 vCPUs (AMD EPYC).", "searches for saddles and their ends with a learned potential, and not DFT (72 atoms): 22 s on one shared H100.", "rev-vdW-DF2 force constants of an adsorbate by finite differences in our DFT code, 2 runs (72 atoms): 658 to 1,083 s each on 16 vCPUs (Intel Xeon)."]}